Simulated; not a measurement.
{"formula": "Mg2NbN3", "space_group": "Cmc2_1", "property": "elastic stiffness", "method": {"name": "r²SCAN, from the stresses under strains of about 1% with the atoms relaxed, at 0 K", "program": "dft", "known_error": "In our tests of r²SCAN on semiconductors and insulators without moments, the bulk modulus was typically 6% from the measured one (167 crystals), and the shear modulus 4%, mostly too high (57)."}, "notes": ["The constants are the independent ones, in Voigt's notation, with x along a and y in the plane of a and b.", "The first three moduli are a polycrystal's, as Hill's means of Reuss's and Voigt's bounds, and they give the sound speeds and the Debye temperature. The hydrostatic bulk modulus is a single crystal's, in the limit of zero pressure. The minimum conductivity is Cahill's estimate of what vibrations alone would carry in the same solid fully disordered, at high temperature, and isn't the crystal's.", "An elastically stable crystal can still have unstable vibrations.", "The remaining notes are on the crystal's structure and ground state.", "The gap in r²SCAN is typically 20 to 30% too narrow, by our tests."], "structure": {"cell": {"a": 10.131, "b": 5.967, "c": 5.22}, "sites": [["Mg", "8b", 0.1691, 0.1619, 0], ["Nb", "4a", 0, 0.331, 0.5001], ["N", "4a", 0, 0.3486, 0.8813], ["N", "8b", 0.1558, 0.1753, 0.403]], "relaxed_in": "r²SCAN", "starting_structure": "a calculated one from the Materials Project"}, "values": {"bulk_modulus_GPa": 125, "shear_modulus_GPa": 52.1, "young_modulus_GPa": 137, "poisson_ratio": 0.32, "elastically_stable": true, "elastic_constants_GPa": {"C11": 226, "C12": 96.5, "C13": 97.1, "C22": 226, "C23": 112, "C33": 122, "C44": 74.3, "C55": 72.5, "C66": 53.0}, "density_g_per_cm3": 3.86, "hydrostatic_bulk_modulus_GPa": 118, "bulk_modulus_bounds_GPa": [118, 132], "shear_modulus_bounds_GPa": [46.4, 57.8], "universal_anisotropy_index": 1.3, "bulk_over_shear_modulus": 2.39, "young_moduli_along_x_y_z_GPa": [148, 122, 53.5], "linear_compressibilities_along_x_y_z_per_TPa": [1.36, 0.59, 6.56], "longitudinal_sound_speed_km_per_s": 7.09, "transverse_sound_speed_km_per_s": 3.67, "mean_sound_speed_km_per_s": 4.11, "debye_temperature_K": 519, "minimum_lattice_thermal_conductivity_W_per_m_K": 1.4}, "ground_state": {"method": "r²SCAN", "program": "dft", "energy_above_hull_meV_per_atom": 44, "magnetic_order": "none"}, "notes_on_the_results": {"notes": ["The remaining notes are on the crystal's structure and ground state.", "The crystal lies 44 meV per atom above another structure of this formula, one from the Materials Project in space group C2/c."]}, "run_times": {"this_property": ["r²SCAN relaxation in a fixed cell for the elastic constants, 6 runs (12 atoms, 120 k-points): from 13 s (5 steps) to 20 s (4 steps) on 16 vCPUs, summing to 1.7 min."]}}